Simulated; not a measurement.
{"formula": "UW4C4", "space_group": "P4/m", "property": "electric field gradients and quadrupole couplings", "method": {"name": "r²SCAN", "program": "dft", "known_error": "In our tests on 74 crystals, none a known magnet or with a U, 83 quadrupole couplings lay typically 10% from the measured ones, but small ones can be far off, and in four salts with nearly degenerate d orbitals Fe's Mössbauer splittings were mostly 1.6 to 3 times too large."}, "notes": ["The gradients are for atoms at rest. Vzz is the tensor's principal value of largest size. A site's number counts its element's sites in the structure's order.", "Spin–orbit coupling is left out, which can move the gradients at and beside U and W. In our tests it moved some heavy elements' by next to nothing, and Bi's in Bi₂Se₃ by over half.", "We haven't compared a gradient at W1 and W2 with measurement, so the known error doesn't cover it.", "The remaining notes are on the crystal's structure and ground state.", "A partly filled 5f shell has several states in r²SCAN, and a calculation can end in one that is up to 0.1 eV per atom above the lowest, with another gap and another ranking of the magnetic orders. In our tests, r²SCAN's volumes for metals with moments on uranium ran from 4% too small to 7% too large. In our tests against measurement, r²SCAN bound uranium's carbides too weakly, by 0.05 to 0.3 eV per atom, and most where they have least carbon.", "DFT can miss strong correlation in the 5f bands of uranium, so the real states at the Fermi level may be quite different.", "r²SCAN can give a metal moments that are too large, or that the real one lacks, and can choose the wrong order."], "caution": "Some of these results are doubtful; see the notes after them.", "values": {"sites": {"U1": {"Vzz_1e21_V_per_m2": null}, "U2": {"Vzz_1e21_V_per_m2": null}, "W1": {"Vzz_1e21_V_per_m2": -15.4, "asymmetry": 0.25}, "W2": {"Vzz_1e21_V_per_m2": -18.1, "asymmetry": 0.51}, "C1": {"Vzz_1e21_V_per_m2": 0.45, "asymmetry": 0.51, "Vzz_axis": "at right angles to c"}, "C2": {"Vzz_1e21_V_per_m2": -0.78, "asymmetry": 0.63}}}, "structure": {"cell": {"a": 8.375, "c": 3.15}, "sites": [["U", "1a", 0, 0, 0], ["U", "1d", 0.5, 0.5, 0.5], ["W", "4j", 0.1572, 0.387, 0], ["W", "4k", 0.1423, 0.6821, 0.5], ["C", "4j", 0.2896, 0.6075, 0], ["C", "4k", 0.0872, 0.2287, 0.5]], "relaxed_in": "r²SCAN", "starting_structure": "a calculated one from the Materials Project"}, "ground_state": {"method": "r²SCAN", "program": "dft", "energy_above_hull_meV_per_atom": 79, "magnetic_order": "ferrimagnetic", "kind_of_order_is_decided_in_this_method": false}, "notes_on_the_results": {"notes": ["In 10²¹ V/m², Vzz comes out as +13.3 (asymmetry 0.69) at U1 and +3.3 (asymmetry 0.51) at U2. That isn't given as a value, since the f shell may be partly filled, and this calculation can't be relied on for which of its orbitals are filled.", "By Löwdin's projections, C1's p orbital along the axis of Vzz holds 1.10 electrons, and the two across it 1.12 each on average; C2's p orbital along the axis of Vzz holds 1.14 electrons, and the two across it 1.10 each on average. These counts move charge from anions to cations, so they compare only between sites with like neighbours, and to about 0.03 electron. In our tests an imbalance of under 0.2 electron followed the gradient poorly.", "At W1 and W2, a coarser mesh of k-points may change the gradient by up to a quarter, or by 0.04 × 10²¹ V/m² where it is small.", "The gradients are those of the magnetic state, whose order, uneven filling of the orbitals or slight distortion can give a site a gradient or an asymmetry that the structure's symmetry forbids. Where it makes a site's atoms differ, the largest is given. Vzz runs from +0.30 to +0.45 at C1, from ±0.58 to 0.78 at C2 and from −15.4 to −14.0 at W1.", "The remaining notes are on the crystal's structure and ground state.", "The ground state's moments on uranium are the spins alone, without the orbital moments that spin–orbit coupling brings. The real moments on uranium, and their order, may be quite different, and in many such metals they vanish.", "The magnetic order is undecided, since the lowest states are too close to rank with confidence.", "A distortion to a lower symmetry strains the crystal by up to 0.4% and shifts atoms by up to 0.02 Å, which is averaged out in the structure that is given."]}, "run_times": {"this_property": ["r²SCAN single point with electric field gradients, 2 runs (36 atoms, spin-polarised): 3.2 min (126 k-points) and 5.4 min (216 k-points) on 16 vCPUs (AMD EPYC).", "r²SCAN single point (36 atoms, 198 k-points, spin-polarised): 6.0 min on 16 vCPUs (AMD EPYC).", "Together these used 3.9 vCPU-hours."]}}